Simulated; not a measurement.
{"series": "Core levels of the products of the adsorption of the monoaminosilanes on bare Cu₂O(111)", "what_changes": "the amino group", "about": "These values are gathered from the members' own records, and the series may have further members that aren't given here. A pair of members is compared in the methods that have both. The methods disagree on it if two put it in opposite orders, each by more than any stated margin, and it's otherwise too close to tell if one is within that margin. Signs are counted likewise. A percentage is null where the mean size is within the margin. Agreement between methods doesn't show that they're right.", "quantities": [{"quantity": "Si 2p3/2 binding energy from the clean face's vacuum level, in eV", "methods_and_checks": ["Plane-wave PAW DFT in VASP 6.6.1, as the difference of total energies with and without a core hole, corrected on a surface for the hole's periodic images. Each functional takes the same structure, which r²SCAN+rVV10 in our DFT code relaxed, mostly from a learned potential's proposal. Each element's binding energies are tied to one measured line, so the functionals' agreement on their size shows little, and it's their changes between members that test them. The runs have a frozen core, and on our test molecules r²SCAN's 2p shifts of Al, Si, P and S were on average 6 to 7% larger than all-electron PySCF's, by up to 0.6 eV, and some metals' were off by as large a share or more. A small shift whose initial- and final-state parts nearly cancel can be off by a larger one. A member with unlike atoms of an element gives the sort that its note names. Unless the quantity names an element, that atom can be of another element from one member to the next, as the one that binds comes first. Outside metals each face has its own zero, its vacuum level, so a change of binding energy between faces includes that of their potentials, and spectra wouldn't show it as it stands. Members can differ in their site and coverage, and their own records have the known errors."], "members": [{"member": "SiH3(NiPr2)", "note": "2p3/2 of Si in C6H16NSi, bonded to 2 H and N, and to O and Cu of the surface; its own record has a doubt; its sort is unchecked against measurements", "r²SCAN": 106.76, "HSE06": 106.88, "PBEsol": 106.65}, {"member": "SiH3(NSi2H6)", "note": "2p3/2 of Si in H8NSi3, bonded to 3 H and N, and to Cu of the surface; its sort is unchecked against measurements", "r²SCAN": 106.66, "HSE06": 106.84, "PBEsol": 106.55}], "agreement": {"margin": 0.1, "all methods": {"on_each_member's_sign": {"agree": 2, "disagree": 0}, "on_each_pair's_order": {"agree": 0, "disagree": 0, "too_close_to_tell": 1}}, "HSE06 against r²SCAN": {"on_each_member's_sign": {"agree": 2, "disagree": 0}, "on_each_pair's_order": {"agree": 0, "disagree": 0, "too_close_to_tell": 1}, "mean_difference": 0.15, "mean_absolute_difference_as_percent_of_the_mean_size": 0.1, "mean_absolute_difference_in_changes_between_members_as_percent_of_their_mean_size": 60.0}, "PBEsol against r²SCAN": {"on_each_member's_sign": {"agree": 2, "disagree": 0}, "on_each_pair's_order": {"agree": 0, "disagree": 0, "too_close_to_tell": 1}, "mean_difference": -0.11, "mean_absolute_difference_as_percent_of_the_mean_size": 0.1, "mean_absolute_difference_in_changes_between_members_as_percent_of_their_mean_size": 0.0}}}, {"quantity": "shift of the named atom's line from the free molecule's, in eV", "methods_and_checks": ["Plane-wave PAW DFT in VASP 6.6.1, as the difference of total energies with and without a core hole, corrected on a surface for the hole's periodic images. Each functional takes the same structure, which r²SCAN+rVV10 in our DFT code relaxed, mostly from a learned potential's proposal. Each element's binding energies are tied to one measured line, so the functionals' agreement on their size shows little, and it's their changes between members that test them. The runs have a frozen core, and on our test molecules r²SCAN's 2p shifts of Al, Si, P and S were on average 6 to 7% larger than all-electron PySCF's, by up to 0.6 eV, and some metals' were off by as large a share or more. A small shift whose initial- and final-state parts nearly cancel can be off by a larger one. A member with unlike atoms of an element gives the sort that its note names. Unless the quantity names an element, that atom can be of another element from one member to the next, as the one that binds comes first. Outside metals each face has its own zero, its vacuum level, so a change of binding energy between faces includes that of their potentials, and spectra wouldn't show it as it stands. Members can differ in their site and coverage, and their own records have the known errors."], "members": [{"member": "SiH3(NiPr2)", "note": "2p3/2 of Si in C6H16NSi, bonded to 2 H and N, and to O and Cu of the surface; counted from free SiH3(NiPr2)'s Si bonded to 3 H and N; its own record has a doubt; its sort is unchecked against measurements", "r²SCAN": 0.35, "HSE06": 0.43, "PBEsol": 0.26}, {"member": "SiH3(NSi2H6)", "note": "2p3/2 of Si in H8NSi3, bonded to 3 H and N, and to Cu of the surface; counted from free SiH3(NSi2H6)'s Si bonded to 3 H and N; its sort is unchecked against measurements", "r²SCAN": -0.5, "HSE06": -0.32, "PBEsol": -0.56}], "agreement": {"margin": 0.1, "all methods": {"on_each_member's_sign": {"agree": 2, "disagree": 0}, "on_each_pair's_order": {"agree": 1, "disagree": 0}}, "HSE06 against r²SCAN": {"on_each_member's_sign": {"agree": 2, "disagree": 0}, "on_each_pair's_order": {"agree": 1, "disagree": 0}, "mean_difference": 0.13, "mean_absolute_difference_as_percent_of_the_mean_size": 30.6, "mean_absolute_difference_in_changes_between_members_as_percent_of_their_mean_size": 11.8}, "PBEsol against r²SCAN": {"on_each_member's_sign": {"agree": 2, "disagree": 0}, "on_each_pair's_order": {"agree": 1, "disagree": 0}, "mean_difference": -0.075, "mean_absolute_difference_as_percent_of_the_mean_size": 17.6, "mean_absolute_difference_in_changes_between_members_as_percent_of_their_mean_size": 3.5}}}, {"quantity": "N 1s binding energy from the clean face's vacuum level, in eV", "methods_and_checks": ["Plane-wave PAW DFT in VASP 6.6.1, as the difference of total energies with and without a core hole, corrected on a surface for the hole's periodic images. Each functional takes the same structure, which r²SCAN+rVV10 in our DFT code relaxed, mostly from a learned potential's proposal. Each element's binding energies are tied to one measured line, so the functionals' agreement on their size shows little, and it's their changes between members that test them. The runs have a frozen core, and on our test molecules r²SCAN's 2p shifts of Al, Si, P and S were on average 6 to 7% larger than all-electron PySCF's, by up to 0.6 eV, and some metals' were off by as large a share or more. A small shift whose initial- and final-state parts nearly cancel can be off by a larger one. A member with unlike atoms of an element gives the sort that its note names. Unless the quantity names an element, that atom can be of another element from one member to the next, as the one that binds comes first. Outside metals each face has its own zero, its vacuum level, so a change of binding energy between faces includes that of their potentials, and spectra wouldn't show it as it stands. Members can differ in their site and coverage, and their own records have the known errors."], "members": [{"member": "SiH3(NiPr2)", "note": "1s of N in C6H16NSi, bonded to 2 C and Si, and to Cu of the surface; its own record has a doubt; its sort is unchecked against measurements", "r²SCAN": 404.58, "HSE06": 404.69, "PBEsol": 404.72}, {"member": "SiH3(NSi2H6)", "note": "1s of N in H8NSi3, bonded to 3 Si; its sort is unchecked against measurements", "r²SCAN": 403.24, "HSE06": 403.34, "PBEsol": 403.33}], "agreement": {"margin": 0.1, "all methods": {"on_each_member's_sign": {"agree": 2, "disagree": 0}, "on_each_pair's_order": {"agree": 1, "disagree": 0}}, "HSE06 against r²SCAN": {"on_each_member's_sign": {"agree": 2, "disagree": 0}, "on_each_pair's_order": {"agree": 1, "disagree": 0}, "mean_difference": 0.105, "mean_absolute_difference_as_percent_of_the_mean_size": 0.0, "mean_absolute_difference_in_changes_between_members_as_percent_of_their_mean_size": 0.7}, "PBEsol against r²SCAN": {"on_each_member's_sign": {"agree": 2, "disagree": 0}, "on_each_pair's_order": {"agree": 1, "disagree": 0}, "mean_difference": 0.115, "mean_absolute_difference_as_percent_of_the_mean_size": 0.0, "mean_absolute_difference_in_changes_between_members_as_percent_of_their_mean_size": 3.7}}}, {"quantity": "shift from the substrate's own line, of a surface atom that the species has changed, in eV", "methods_and_checks": ["Plane-wave PAW DFT in VASP 6.6.1, as the difference of total energies with and without a core hole, corrected on a surface for the hole's periodic images. Each functional takes the same structure, which r²SCAN+rVV10 in our DFT code relaxed, mostly from a learned potential's proposal. Each element's binding energies are tied to one measured line, so the functionals' agreement on their size shows little, and it's their changes between members that test them. The runs have a frozen core, and on our test molecules r²SCAN's 2p shifts of Al, Si, P and S were on average 6 to 7% larger than all-electron PySCF's, by up to 0.6 eV, and some metals' were off by as large a share or more. A small shift whose initial- and final-state parts nearly cancel can be off by a larger one. A member with unlike atoms of an element gives the sort that its note names. Unless the quantity names an element, that atom can be of another element from one member to the next, as the one that binds comes first. Outside metals each face has its own zero, its vacuum level, so a change of binding energy between faces includes that of their potentials, and spectra wouldn't show it as it stands. Members can differ in their site and coverage, and their own records have the known errors."], "members": [{"member": "SiH3(NiPr2)", "note": "2p3/2 of surface Cu bonded to O, and to N of the species; its own record has a doubt; its sort is unchecked against measurements", "r²SCAN": 0.51, "HSE06": 0.55, "PBEsol": 0.47}, {"member": "SiH3(NSi2H6)", "note": "2p3/2 of surface Cu bonded to H and O, and to Si of the species; its sort is unchecked against measurements", "r²SCAN": 0.62, "HSE06": 0.7, "PBEsol": 0.59}], "agreement": {"margin": 0.1, "all methods": {"on_each_member's_sign": {"agree": 2, "disagree": 0}, "on_each_pair's_order": {"agree": 1, "disagree": 0}}, "HSE06 against r²SCAN": {"on_each_member's_sign": {"agree": 2, "disagree": 0}, "on_each_pair's_order": {"agree": 1, "disagree": 0}, "mean_difference": 0.06, "mean_absolute_difference_as_percent_of_the_mean_size": 10.6, "mean_absolute_difference_in_changes_between_members_as_percent_of_their_mean_size": 36.4}, "PBEsol against r²SCAN": {"on_each_member's_sign": {"agree": 2, "disagree": 0}, "on_each_pair's_order": {"agree": 1, "disagree": 0}, "mean_difference": -0.035, "mean_absolute_difference_as_percent_of_the_mean_size": 6.2, "mean_absolute_difference_in_changes_between_members_as_percent_of_their_mean_size": 9.1}}}]}